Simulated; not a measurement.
{"title": "A matched pair for the selective deposition of Mo: MoCl₅, with benzotriazole as the inhibitor, on TiN(100) and on SiO₂", "precursor": "MoCl₅ [molybdenum pentachloride]", "inhibitor": "benzotriazole", "co-reactant": "H₂ [hydrogen]", "series": ["Selective deposition: each precursor, after benzotriazole, on two surfaces. The first is bare TiN(100), and the second is amorphous SiO₂ with 4.1 OH per nm²", "Selective deposition: MoCl₅ [molybdenum pentachloride], after each inhibitor, on two surfaces. The first is bare TiN(100), and the second is amorphous SiO₂ with 4.1 OH per nm²"], "method": "Plane-wave PAW DFT, on periodic slabs. Learned potentials quenched any glass and proposed the poses and paths, and r²SCAN+rVV10 refined the lowest, so it gives the structures, bond lengths and charges. The other functionals' energies are single points on those structures, with hybrids only where the slab has a gap. A lower pose or path may exist, and only a few sorts of first reaction were searched. On a layer those were up to three sorts at what is left of the surface, and one attack on the inhibitor.", "known_errors": "Such calculations failed our test of whether they predict a measured selectivity. A kinetic rule, which we fixed beforehand, turned their energies into a call of growth on one surface, on the other, or with no selectivity. It was right for 22 of 50 published cases (44%), where always saying “no selectivity” is right for 25. Of the 25 selective cases it got 6 and had 3 backwards, and it called 9 of the other 25 selective. Where all the functionals agreed it was right for 19 of 38. On 24 further cases it got 11, as does that same guess. This tests the slabs, the energies and that rule together, and says nothing of any one energy's accuracy. The simpler comparisons of rates that are given here weren't tested themselves, and neither they nor the methods' agreement should be read as a forecast of whether or where a film grows. Each surface is one small, ideal patch, which is taken to stay as it is. A rate is that of the most reactive site that was found, however scarce, so a face with few such sites can seem as reactive as one with many. Steps, grain boundaries, dirt, later reactions, the precursor's decomposition in the gas and the growth of nuclei are left out, so a ratio of first steps' rates isn't a film's selectivity. This method's transition states missed our check against measurements: r²SCAN+rVV10 put 18 of 19, mostly of small molecules on silicon and metals, lower against the gas than experiments do, and was off by 0.38 eV on average (76% of their mean size, or 3.7 decades in a rate at 250 °C), and rev-vdW-DF2 by 0.30 eV (59%). A second check judged r²SCAN+rVV10's mean errors by pass marks that we fixed beforehand. Its measurements are mostly of small molecules, and its desorptions mostly of weakly bound ones, near 200 K. The 55 free-energy barriers to desorption from metals were 22% off, mostly too high, which passes, but is no better than guessing one value for all (rev-vdW-DF2 was 30% off, mostly too low, and misses). Without Au and Ag r²SCAN+rVV10's error is 32%, which would miss. The 31 on bare oxides and graphite were 18% off, which passes (rev-vdW-DF2 was 29% off, and misses). The 20 prefactors of desorption were 1.5 decades off, mostly too high, which only just passes, but is no better than guessing one value for all. The 16 free-energy barriers to a first reaction on metals were 26% off, mostly too low, which misses (rev-vdW-DF2 was 26% off, mostly too low, and misses). The 14 free-energy barriers to a layer's decomposition on metals were 51% off, mostly too high, which misses, and is no better than guessing one value for all (rev-vdW-DF2 was 50% off, and misses). The worst was four times too high, in a perfect layer that left its fragments no free site, and 3 more layers gave no value. The 10 chances that a precursor reacts at a collision were 4.2 decades off, too high in 8, which misses, and is no better than guessing one value for all (rev-vdW-DF2 was 4.0 decades off, too high in 8, and misses). About half of those references are our estimates from the dose that saturates a face, whereas the calculation is for its best site. The 12 chances that H₂ or CH₄ reacts at a collision with a metal were 1.6 decades off, too high in 12, which passes (rev-vdW-DF2 was 1.0 decades off, too high in 10, and passes). The 43 full layers' densities were 27% off, which misses. On metals the outcome was right for 42 of 43 molecules that react on heating, and 18 of 27 that leave whole, which misses. Another 5 of its slowest cases hadn't ended. No rate was checked for a precursor of Mo, Ru or Hf, on a native oxide, or for any precursor on a layer. The SiO₂ slab isn't in its lowest form. The values here count from the slab as it was prepared, unless they say otherwise.", "definitions": "Energies are electronic ones, in eV, with no zero-point term. A binding energy, a top and a reaction energy count from the surface and the molecule apart, and are negative where they lie lower. A reaction's top is its highest saddle, or what stands in for one, and its products may lie higher still. Its barrier is that top above the whole molecule's bound state, as it's given. No barrier was searched between that state and the gas or a path's start, so the desorption barrier is taken as the binding's size. A reaction's values are those of the site where its path was followed, and its product may lie lower at another. A table of the fastest reaction's rates takes each method's own fastest at each temperature. But on a layer each reaction's way in from the gas was followed too, and gives the top where it's the harder step. A layer's loss counts from the intact layer, with any co-reactant apart. It's that of one of the better-held molecules, so a weaker one may go sooner, and the last ones later. A method that has no value for it is given r²SCAN+rVV10's in the fates. Those and the uptakes are a freshly dosed layer's, before any co-reactant. A star marks what is bound to the surface, and ·H a molecule or ligand that has taken up a hydrogen.", "rates": {"about": "Rates are by transition-state theory, from each named method's energies on r²SCAN+rVV10's structures, with a value for each temperature. The spread is the range of the methods' logarithms. rev-vdW-DF2 and optB88-vdW are close kin, so their agreement shows little. Gases are ideal, with their translation, rigid rotation, symmetry number and spin. Calculated vibrations are r²SCAN+rVV10's harmonic ones, of the whole molecule and of the surface's light atoms that it engages. A small imaginary one counts as real, and any under 50 cm⁻¹ is raised to that. Vibrations from the clean face are r²SCAN+rVV10's harmonic ones for the same sort of state without the inhibitor, so they leave out any entropy that crowding takes. Estimated vibrations come from a rule of ours, which turns a gas's rigid motions into soft vibrations and is fitted to calculated ones, so their prefactors are only typical ones. On 919 calculated states, most of them outside that fit, it misses the free energy's thermal part by 12% on average (about 13-fold in a rate at 280 °C), and by far more with bulky ligands, so it's shifted to match a like calculated state where there is one. Every site is taken to cover 0.2 nm², to match the calculated one, to ignore its neighbours and to trap each molecule that strikes it while it's empty. Desorption follows from that by detailed balance. “At once” marks a constant over kT/h, about 10¹³ s⁻¹, where this theory fails and no spread is given. A reaction's rate is how fast an unreacted site is converted for good, if that were its only reaction. A product can fall back until its by-product leaves, or until a further step uses it up, which is assumed to take a second. Only the time that a site spends unreacted is counted, unless a reaction's note says otherwise, so a rate can exceed that step's. A layer's group that leaves as a molecule counts as lost only once it's in the gas. An H atom that splits off an arriving molecule on a metal is assumed not to return. The rate includes the wait for a molecule, so it can't exceed the collisions, and methods that all reach that limit may still differ on the barrier. Tunnelling, other conformers and a weakly bound molecule's free gliding are left out, so the spread isn't the whole error. These are single steps on an ideal face, and not rates of growth.", "celsius": [250, 400, 550], "pressures_Pa": {"precursor": 10, "inhibitor": 100, "co-reactant": 100}}, "surfaces": {"TiN(100)": {"is": "bare TiN(100)", "work_function_eV": {"r²SCAN+rVV10": 2.79}}, "SiO₂": {"is": "amorphous SiO₂ with 4.1 OH per nm²", "note": "This is one patch of 1.5 nm² of one glass, whose sites differ from each other and from other patches'. It has strained small rings, and hollows about 5 Å deep.", "slab's_band_edges_from_the_vacuum_eV": {"r²SCAN+rVV10": {"highest_filled": -8.15, "lowest_empty": -1.93}, "HSE06-D3(BJ)": {"highest_filled": -9.09, "lowest_empty": -1.75}}}}, "precursor_on_the_clean_surfaces": {"TiN(100)": {"cell": "1.16 nm², 104 atoms before the gas, 3×3 k-points and 510 eV", "whole_molecule": {"held_by": "4 bonds between its Cl and the face's Ti and 1 bond between its Mo and the face's N", "shortest_distances_Å": {"its Cl to the face's Ti": 2.42, "its Mo to the face's N": 2.23}, "its_most_stretched_bond": "Mo–Cl, by 10%", "bader_charge_of_the_bound_molecule_e": -1.43, "binding_energy_eV": {"r²SCAN+rVV10": -6.57, "rev-vdW-DF2": -5.69, "optB88-vdW": -5.89, "spread": "0.88 eV (13%)"}, "vibrations": "calculated", "desorption": {"log10_prefactor_per_second_at_400_C": 18.9, "log10_rate_constant_per_second": {"r²SCAN+rVV10": [-43.1, -29.3, -20.5], "rev-vdW-DF2": [-34.6, -22.7, -15.1], "optB88-vdW": [-36.6, -24.2, -16.4], "spread": [8.5, 6.6, 5.4]}}}, "fastest_reaction_by_r²SCAN+rVV10_at_400_C": {"equation": "MoCl₅ → MoCl₄* + Cl*", "doubts": ["Some of these results are doubtful; see the notes after them."], "sort": "scission of its Mo–Cl bond", "lengths_at_its_top_Å": {"Mo–Cl, parting": 3.46}, "bader_charge_of_the_gas's_atoms_at_its_end_e": -1.78, "reaction_energy_eV": {"r²SCAN+rVV10": -6.79, "rev-vdW-DF2": -5.97, "optB88-vdW": -6.19, "spread": "0.82 eV (12%)"}, "vibrations": "calculated", "log10_prefactor_per_second_at_400_C": 12.8, "notes_on_the_results": {"doubts": ["By r²SCAN+rVV10 at 400 °C its product mostly falls back, so its rate rests on the assumed further step, and would be higher if that is quicker."]}}}, "SiO₂": {"whole_molecule": {"held_by": "1 bond between its Mo and the face's O and 1 hydrogen bond between its Cl and the face's H", "shortest_distances_Å": {"its Mo to the face's O": 2.28, "its Cl to the face's H": 2.11}, "bader_charge_of_the_bound_molecule_e": -0.04, "binding_energy_eV": {"r²SCAN+rVV10": -1.08, "rev-vdW-DF2": -0.9, "optB88-vdW": -1.18, "HSE06-D3(BJ)": -1.15, "spread": "0.28 eV (26%)"}, "vibrations": "calculated", "desorption": {"log10_prefactor_per_second_at_400_C": 17.6, "log10_rate_constant_per_second": {"r²SCAN+rVV10": [8.3, 10.4, 11.7], "rev-vdW-DF2": [10.0, 11.7, 12.8], "optB88-vdW": [7.4, 9.7, 11.1], "HSE06-D3(BJ)": [7.6, 9.9, 11.3], "spread": [2.6, 2.0, 1.7]}}}, "fastest_reaction_by_r²SCAN+rVV10_at_400_C": {"equation": "O–H* + MoCl₅ → O–MoCl₄* + HCl", "doubts": ["Some of these results are doubtful; see the notes after them."], "sort": "exchange of its Cl with the face's O–H", "lengths_at_its_top_Å": {"O–H, parting": 1.83, "H–Cl, forming": 1.31, "Mo–O, forming": 1.96}, "reaction_energy_with_the_by_product_in_the_gas_eV": {"r²SCAN+rVV10": -0.2, "rev-vdW-DF2": -0.15, "optB88-vdW": -0.4, "HSE06-D3(BJ)": -0.35, "spread": "0.25 eV (125%)"}, "the_same_with_the_product_settled_to_a_lower_form_which_the_rates_do_not_use_eV": {"r²SCAN+rVV10": -0.67, "rev-vdW-DF2": -0.5, "optB88-vdW": -0.65, "HSE06-D3(BJ)": -0.72, "spread": "0.22 eV (33%)"}, "desorption_barrier_of_the_by_product_eV": {"r²SCAN+rVV10": 0.34, "rev-vdW-DF2": 0.31, "optB88-vdW": 0.4, "HSE06-D3(BJ)": 0.37, "spread": "0.09 eV (26%)"}, "vibrations": "calculated", "log10_prefactor_per_second_at_400_C": 13.3, "notes_on_the_results": {"doubts": ["Another proposed path, which might be lower, came to nothing in DFT."]}}, "other_reactions": [{"equation": "MoCl₅ → MoCl₄* + Cl*", "no_result": "DFT followed it, but its top, its product or its rate was unsound, so its values are left out. As calculated it wasn't clearly faster than those that are given, though it might be."}]}}, "inhibitor_on_the_clean_surfaces": {"TiN(100)": {"cell": "1.16 nm², 104 atoms before the gas, 3×3 k-points and 510 eV", "whole_molecule": {"held_by": "3 bonds between its N and the face's Ti", "shortest_distances_Å": {"its N to the face's Ti": 2.12}, "its_most_stretched_bond": "N–N, by 10%", "bader_charge_of_the_bound_molecule_e": -0.96, "binding_energy_eV": {"r²SCAN+rVV10": -1.65, "rev-vdW-DF2": -1.3, "optB88-vdW": -1.53, "spread": "0.35 eV (21%)"}, "vibrations": "calculated", "desorption": {"log10_prefactor_per_second_at_400_C": 17.9, "log10_rate_constant_per_second": {"r²SCAN+rVV10": [2.8, 6.2, 8.3], "rev-vdW-DF2": [6.2, 8.8, 10.4], "optB88-vdW": [4.0, 7.1, 9.0], "spread": [3.4, 2.6, 2.1]}}}, "fastest_reaction_by_r²SCAN+rVV10_at_400_C": {"equation": "benzotriazole → C₆H₄N₃* + H*, by N–H scission, with the H going to the face's N", "doubts": ["Some of these results are doubtful; see the notes after them."], "sort": "scission of its N–H bond at the face's N", "lengths_at_its_top_Å": {"N–H, parting": 1.27, "H–N, forming": 1.37}, "bader_charge_of_the_gas's_atoms_at_its_end_e": -0.43, "reaction_energy_eV": {"r²SCAN+rVV10": -1.62, "rev-vdW-DF2": -1.34, "optB88-vdW": -1.52, "spread": "0.28 eV (17%)"}, "vibrations": "calculated and estimated", "log10_prefactor_per_second_at_400_C": 13.2, "notes_on_the_results": {"doubts": ["By r²SCAN+rVV10 at 400 °C its H could return within a second, so its rate holds only if that H is carried off."]}}, "other_reactions": [{"equation": "benzotriazole → C₆H₅N₃*, with its ring open", "r²SCAN+rVV10": {"reaction_energy_eV": -2.18}, "notes_on_the_results": {"doubts": ["At 400 °C its product mostly falls back."]}}]}, "SiO₂": {"whole_molecule": {"held_by": "2 hydrogen bonds between its N and the face's H", "shortest_distances_Å": {"its N to the face's H": 1.7}, "bader_charge_of_the_bound_molecule_e": 0.1, "binding_energy_eV": {"r²SCAN+rVV10": -1.44, "rev-vdW-DF2": -1.39, "optB88-vdW": -1.66, "HSE06-D3(BJ)": -1.55, "ωB97M-V": -1.43, "spread": "0.27 eV (19%)"}, "vibrations": "calculated", "desorption": {"log10_prefactor_per_second_at_400_C": 18.5, "log10_rate_constant_per_second": {"r²SCAN+rVV10": [5.8, 8.7, 10.4], "rev-vdW-DF2": [6.4, 9.1, 10.8], "optB88-vdW": [3.7, 7.0, 9.1], "HSE06-D3(BJ)": [4.8, 7.8, 9.8], "ωB97M-V": [5.9, 8.8, 10.5], "spread": [2.7, 2.1, 1.7]}}}, "fastest_reaction_by_r²SCAN+rVV10_at_400_C": {"equation": "OH* + benzotriazole → C₆H₄N₃* + H₂O", "sort": "condensation of its N–H with the face's O–H group", "lengths_at_its_top_Å": {"N–H, parting": 1.22, "Si–O, parting": 1.82, "H–O, forming": 1.28, "Si–N, forming": 1.91}, "reaction_energy_with_the_by_product_in_the_gas_eV": {"r²SCAN+rVV10": 0.19, "rev-vdW-DF2": 0.13, "optB88-vdW": -0.02, "HSE06-D3(BJ)": 0.1, "ωB97M-V": 0.19, "spread": "0.21 eV (111%)"}, "desorption_barrier_of_the_by_product_eV": {"r²SCAN+rVV10": 0.6, "rev-vdW-DF2": 0.55, "optB88-vdW": 0.6, "HSE06-D3(BJ)": 0.57, "ωB97M-V": 0.56, "spread": "0.05 eV (8%)"}, "vibrations": "calculated", "log10_prefactor_per_second_at_400_C": 12.7}, "other_reactions": [{"equation": "benzotriazole → C₆H₄N₃* + H*, by N–H scission, opening one of the face's Si–O bonds", "r²SCAN+rVV10": {"reaction_energy_eV": -0.47}, "notes_on_the_results": {"doubts": ["At 400 °C its product mostly falls back."]}}]}}, "inhibitor_layers": {"TiN(100)": {"form": "a layer of C₆H₄N₃ from benzotriazole, held by N–Ti bonds (benzotriazole → C₆H₄N₃* + ½ H₂)", "doubts": ["Some of these results are doubtful; see the notes after them."], "molecules_in_the_cell": 9, "molecules_per_nm2": 5.0, "height_Å": 7.1, "bonds_to_the_face": {"N–Ti": {"for_each_molecule": 2.0, "mean_Å": 2.17}}, "share_of_the_face_hidden_from_above": 1.0, "widest_opening_from_above_Å": 0.3, "widest_opening_with_one_missing_Å": 1.3, "energy_of_adding_the_first_eV": {"r²SCAN+rVV10": -2.14, "rev-vdW-DF2": -1.88, "optB88-vdW": -2.05, "spread": "0.26 eV (12%)"}, "notes_on_the_results": {"doubts": ["The program warned of the cell with 1 molecule (density in vacuum).", "The program warned of the cell with 2 molecules (density in vacuum).", "The program warned of the cell with 3 molecules (density in vacuum).", "The program warned of the cell with 4 molecules (density in vacuum).", "The program warned of the cell with 5 molecules (density in vacuum).", "The program warned of the cell with 6 molecules (density in vacuum).", "The program warned of the cell with 7 molecules (density in vacuum).", "The program warned of the cell with 8 molecules (density in vacuum).", "The program warned of the cell with 9 molecules (density in vacuum).", "The program warned of the cell with 10 molecules (density in vacuum).", "The program warned of the layer with a hole (density in vacuum)."]}}, "SiO₂": {"form": "a layer of C₆H₄N₃ from benzotriazole, held by N–Si bonds, in place of some of the face's OH (benzotriazole + OH* → C₆H₄N₃* + H₂O)", "molecules_in_the_cell": 3, "molecules_per_nm2": 2.1, "height_Å": 3.6, "bonds_to_the_face": {"N–Si": {"for_each_molecule": 1.0, "mean_Å": 1.79}}, "hydrogen_bonds": {"the face's O–H to its N": {"for_each_molecule": 1.0, "mean_Å": 1.79}}, "share_of_the_face_hidden_from_above": 0.64, "widest_opening_from_above_Å": 4.7, "widest_opening_with_one_missing_Å": 5.4, "face's_protons_left_in_the_cell": {"O–H": 3}, "energy_of_adding_the_first_eV": {"r²SCAN+rVV10": 0.12, "rev-vdW-DF2": 0.11, "optB88-vdW": -0.05, "HSE06-D3(BJ)": 0.04, "ωB97M-V": 0.16, "spread": "0.21 eV (175%)"}, "loss_by_heat": {"equation": "C₆H₄N₃* + H* → benzotriazole", "doubts": ["Some of these results are doubtful; see the notes after them."], "reaction_energy_with_the_by_product_in_the_gas_eV": {"r²SCAN+rVV10": 2.76, "rev-vdW-DF2": 2.63, "optB88-vdW": 2.88, "HSE06-D3(BJ)": 2.94, "ωB97M-V": 2.63, "spread": "0.31 eV (11%)"}, "vibrations": "calculated", "log10_rate_per_molecule_per_second": {"r²SCAN+rVV10": [-7.5, -1.9, 1.6], "rev-vdW-DF2": [-6.3, -0.9, 2.3], "optB88-vdW": [-8.6, -2.7, 1.0], "HSE06-D3(BJ)": [-9.3, -3.2, 0.5], "ωB97M-V": [-6.3, -1.0, 2.0], "spread": [3.0, 2.3, 1.8]}, "notes_on_the_results": {"doubts": ["One of its bonds parts where no saddle was located, so its saddle is that of another stage.", "The layer is crowded, in that its weakest molecule gains 0.4 eV less than a lone one in r²SCAN+rVV10. Any one molecule's loss can relieve that, so a fast loss may only thin the layer."]}}, "loss_by_H₂": {"equation": "C₆H₄N₃* + H₂ → benzotriazole + H*", "doubts": ["Some of these results are doubtful; see the notes after them."], "reaction_energy_with_the_by_product_in_the_gas_eV": {"r²SCAN+rVV10": 1.02, "rev-vdW-DF2": 0.92, "optB88-vdW": 1.16, "HSE06-D3(BJ)": 0.94, "ωB97M-V": 0.97, "spread": "0.24 eV (24%)"}, "vibrations": "calculated", "log10_rate_per_molecule_per_second": {"r²SCAN+rVV10": [-11.5, -8.2, -6.1], "rev-vdW-DF2": [-11.7, -8.3, -6.2], "optB88-vdW": [-12.4, -8.9, -6.6], "HSE06-D3(BJ)": [-11.4, -8.1, -6.0], "ωB97M-V": [-13.1, -9.4, -7.1], "spread": [1.7, 1.3, 1.1]}, "notes_on_the_results": {"doubts": ["The layer is crowded, in that its weakest molecule gains 0.4 eV less than a lone one in r²SCAN+rVV10. Any one molecule's loss can relieve that, so a fast loss may only thin the layer."]}}, "notes_on_the_results": {"doubts": ["At 200 °C, with the inhibitor at 100 Pa and what it gives off at 0.1 Pa, this layer's free energy is about 0.7 eV a cell above that of the clean face, by r²SCAN+rVV10 and a lone molecule's thermal terms. So it would fill only with more of the inhibitor, or less of that gas."]}}}, "precursor_on_a_full_layer": {"TiN(100)": {"cell": "1.78 nm², with 277 atoms in the slab and its layer, 2×2 k-points and a cutoff of 510 eV", "doubts": ["Some of these results are doubtful; see the notes after them."], "whole_molecule": {"held_by": "the charge that it has traded with the surface, with no bond or hydrogen bond, going by distances", "shortest_distances_Å": {"its Mo to an inhibitor's H": 3.2}, "height_of_its_Mo_above_the_undisturbed_layer's_highest_heavy_atom_Å": 3.2, "bader_charge_of_the_bound_molecule_e": -0.62, "binding_energy_eV": {"r²SCAN+rVV10": -1.25, "rev-vdW-DF2": -0.96, "optB88-vdW": -1.2, "spread": "0.29 eV (23%)"}, "vibrations": "estimated", "desorption": {"log10_prefactor_per_second_at_400_C": 16.8, "log10_rate_constant_per_second": {"r²SCAN+rVV10": [6.2, 8.6, 10.1], "rev-vdW-DF2": [8.9, 10.7, 11.8], "optB88-vdW": [6.7, 9.0, 10.4], "spread": [2.7, 2.1, 1.7]}}}, "notes_on_the_results": {"doubts": ["The bound precursor is partly or wholly an ion, with no bond to the face or the layer. Such ions repel, so this binding holds only for about one to a cell, and doesn't show that they would fill the sites. No hybrid checked that transfer of charge, which semilocal functionals tend to overstate."]}}, "SiO₂": {"note": "These take the layer as given, though r²SCAN+rVV10 doesn't show it to stay at 550 °C.", "not_searched": ["The clean face's reaction MoCl₅ → MoCl₄* + Cl* wasn't searched here."], "whole_molecule": {"held_by": "bonding of its Mo to the face's O", "shortest_distances_Å": {"its Mo to the face's O": 2.23}, "height_of_its_Mo_above_the_undisturbed_layer's_highest_heavy_atom_Å": -1.3, "bader_charge_of_the_bound_molecule_e": -0.12, "binding_energy_eV": {"r²SCAN+rVV10": -0.97, "rev-vdW-DF2": -0.78, "optB88-vdW": -1.05, "HSE06-D3(BJ)": -1.04, "spread": "0.27 eV (28%)"}, "vibrations": "estimated", "desorption": {"log10_prefactor_per_second_at_400_C": 17.8, "log10_rate_constant_per_second": {"r²SCAN+rVV10": [8.3, 10.5, 11.8], "rev-vdW-DF2": [10.1, 11.9, 12.9], "optB88-vdW": [7.5, 9.8, 11.2], "HSE06-D3(BJ)": [7.6, 9.9, 11.3], "spread": [2.6, 2.1, 1.7]}}}, "fastest_reaction_by_r²SCAN+rVV10_at_400_C": {"equation": "O–H* + MoCl₅ → O–MoCl₄* + HCl", "sort": "exchange of its Cl with the face's O–H", "lengths_at_its_top_Å": {"O–H, parting": 1.3, "H–Cl, forming": 1.5, "Mo–O, forming": 2.04}, "reaction_energy_with_the_by_product_in_the_gas_eV": {"r²SCAN+rVV10": -0.23, "rev-vdW-DF2": -0.08, "optB88-vdW": -0.32, "HSE06-D3(BJ)": -0.37, "spread": "0.29 eV (126%)"}, "desorption_barrier_of_the_by_product_eV": "The products lie under 0.1 eV higher apart than where the path ended, which may be a strained state.", "vibrations": "calculated and from the clean face and estimated", "log10_prefactor_per_second_at_400_C": 13.2}}}, "precursor_on_a_layer_with_one_molecule_missing": {"TiN(100)": {"cell": "1.78 nm², with 264 atoms in the slab and its layer, 2×2 k-points and a cutoff of 510 eV", "doubts": ["Some of these results are doubtful; see the notes after them."], "not_searched": ["The products of an attack at the N that anchors the inhibitor, with a ligand going to the face's Ti didn't keep their bonds as DFT relaxed them."], "whole_molecule": {"held_by": "the charge that it has traded with the surface, with no bond or hydrogen bond, going by distances", "shortest_distances_Å": {"its Cl to an inhibitor's H": 2.75}, "height_of_its_Mo_above_the_undisturbed_layer's_highest_heavy_atom_Å": 3.1, "bader_charge_of_the_bound_molecule_e": -0.6, "binding_energy_eV": {"r²SCAN+rVV10": -1.17, "rev-vdW-DF2": -0.91, "optB88-vdW": -1.13, "spread": "0.26 eV (22%)"}, "vibrations": "estimated", "desorption": {"log10_prefactor_per_second_at_400_C": 16.8, "log10_rate_constant_per_second": {"r²SCAN+rVV10": [6.9, 9.2, 10.6], "rev-vdW-DF2": [9.4, 11.1, 12.1], "optB88-vdW": [7.3, 9.5, 10.8], "spread": [2.5, 1.9, 1.5]}}}, "notes_on_the_results": {"doubts": ["The whole precursor binds more strongly once it has entered between the inhibitors, which is listed as a reaction.", "The bound precursor is partly or wholly an ion, with no bond to the face or the layer. Such ions repel, so this binding holds only for about one to a cell, and doesn't show that they would fill the sites. No hybrid checked that transfer of charge, which semilocal functionals tend to overstate."]}}, "SiO₂": {"note": "These take the layer as given, though r²SCAN+rVV10 doesn't show it to stay at 550 °C.", "not_searched": ["The clean face's reaction MoCl₅ → MoCl₄* + Cl* wasn't searched here."], "whole_molecule": {"held_by": "bonding of its Mo to the face's O and hydrogen bonding of its Cl to the face's H", "shortest_distances_Å": {"its Cl to the face's H": 2.34, "its Mo to the face's O": 2.29}, "height_of_its_Mo_above_the_undisturbed_layer's_highest_heavy_atom_Å": 0.0, "bader_charge_of_the_bound_molecule_e": -0.08, "binding_energy_eV": {"r²SCAN+rVV10": -0.99, "rev-vdW-DF2": -0.84, "optB88-vdW": -1.09, "HSE06-D3(BJ)": -1.01, "spread": "0.25 eV (25%)"}, "vibrations": "estimated", "desorption": {"log10_prefactor_per_second_at_400_C": 17.9, "log10_rate_constant_per_second": {"r²SCAN+rVV10": [8.3, 10.5, 11.8], "rev-vdW-DF2": [9.8, 11.7, 12.8], "optB88-vdW": [7.4, 9.8, 11.2], "HSE06-D3(BJ)": [8.2, 10.4, 11.7], "spread": [2.4, 1.9, 1.6]}}}, "fastest_reaction_by_r²SCAN+rVV10_at_400_C": {"equation": "O–H* + MoCl₅ → O–MoCl₄* + HCl", "sort": "exchange of its Cl with the face's O–H", "lengths_at_its_top_Å": {"O–H, parting": 1.33, "H–Cl, forming": 1.47, "Mo–O, forming": 2.04}, "reaction_energy_with_the_by_product_in_the_gas_eV": {"r²SCAN+rVV10": 0.06, "rev-vdW-DF2": 0.1, "optB88-vdW": -0.09, "HSE06-D3(BJ)": -0.09, "spread": "0.19 eV"}, "desorption_barrier_of_the_by_product_eV": {"r²SCAN+rVV10": 0.31, "rev-vdW-DF2": 0.26, "optB88-vdW": 0.3, "HSE06-D3(BJ)": 0.21, "spread": "0.10 eV (32%)"}, "vibrations": "calculated and from the clean face and estimated", "log10_prefactor_per_second_at_400_C": 13.2, "notes_on_the_results": {"doubts": ["The search met a form of the layer that lies 0.20 eV below the one that it was given, and its energies count from that."]}}, "notes_on_the_results": {"doubts": ["The search met a form of the layer that lies 0.20 eV below the one that it was given, and its energies count from that."]}}}, "comparison": {"about": "These are calculated steps on ideal slabs, and no forecast of whether or where a film grows, even where the methods agree. A rule that we built on such steps called 22 of 50 published cases of selective deposition rightly (44%), where always saying “no selectivity” gets 25. What follows comes from the same states as the rates above. The precursor's uptake is how often an empty site gains it for at least a second. Where the bound molecule stays that long, every collision is assumed to count, less any that a calculated saddle before that state turns back. Otherwise it's the collisions times the chance of its likeliest reaction that leaves its central atom there. It has a range where a product can fall back or carry that atom off, or where the whole molecule, if it ignored its neighbours, would fill most sites but leaves within a second, as the further step that uses that state up takes a second or no time. Where r²SCAN+rVV10 has a by-product leave within that second, its calculated exit is the further step, and gives no range. By our own criterion the inhibitor stays where a lone molecule takes the layer's form within 100 s at 100 Pa, and then can't return to the gas within a second. A form that loses an H to a metal, or an acidic one to a bare metallic nitride's N or a metal's adsorbed O (whose hop to the metal is assumed), stays instead unless it's over 0.2 eV uphill in free energy, with that H adsorbed or gone as H₂ at 0.1 Pa, and always where we lack the H's energy. The layer is then taken to be complete, unless heat removes one of its molecules, or takes one over the top of a scission on a metal (other than a β hydrogen's), within a second, which may only thin it, and the precursor then has no rate. Nor has it where a form that wouldn't last crosses such a top, or loses one of two fragments other than H, sooner than it returns to the gas. Otherwise, where no form stays the surface is taken to be clean, though a few molecules may still break there, and where only another form does, whose layer wasn't calculated, the precursor has no rate. A layer is full by our own cut-off on what a further molecule gains, and a missing molecule's site is as it was before the inhibitor came. Further bonds, cross-links and reactions of a molecule's leftover ligands are left out, and only a few sorts of loss were searched. A form that has given off a by-product is assumed not to return, though on a hydroxylated oxide it might, by taking a neighbouring OH's proton.", "the_inhibitor's_fate": {"TiN(100)": {"note": "These leave out its decomposition, which has no calculated rate.", "r²SCAN+rVV10": ["stays unless it decomposes", "stays unless it decomposes", "stays unless it decomposes"], "rev-vdW-DF2": ["stays unless it decomposes", "stays but may not fill its layer", "stays but may not fill its layer"], "optB88-vdW": ["stays unless it decomposes", "stays unless it decomposes", "stays unless it decomposes"]}, "SiO₂": {"r²SCAN+rVV10": ["stays only if its by-product can't return", "stays only if its by-product can't return", "thins or decomposes"], "rev-vdW-DF2": ["stays only if its by-product can't return", "stays only if its by-product can't return", "thins or decomposes"], "optB88-vdW": ["stays but may not fill its layer", "stays but may not fill its layer", "thins or decomposes"], "HSE06-D3(BJ)": ["stays but may not fill its layer", "stays but may not fill its layer", "thins or decomposes"], "ωB97M-V": ["stays only if its by-product can't return", "stays only if its by-product can't return", "thins or decomposes"]}}, "log10_of_the_precursor's_uptake_on_TiN(100)_over_that_on_SiO₂": {"without the inhibitor": {"r²SCAN+rVV10": [1.0, 1.8, 2.2], "rev-vdW-DF2": [2.0, 2.5, 2.8], "optB88-vdW": [0.0, 0.4, 1.0], "spread": [2.0, 2.1, 1.8]}}, "at_400_C": {"the inhibitor": "By r²SCAN+rVV10, on TiN(100) the inhibitor stays unless it decomposes, and on SiO₂ it stays only if its by-product can't return. On TiN(100) the layer's form lasts only if the H that it loses is carried off. On TiN(100) no rate is given for the layer's loss by heat or H₂. On SiO₂ heat removes a better-held molecule of the layer in very roughly 10^2 s (C₆H₄N₃* + H* → benzotriazole, +2.8 eV), which may only thin it, as it's crowded. What that leaves can differ from the calculated gap. On SiO₂ the full layer's free energy is about 0.6 eV a cell above that of the clean face, with its by-product at 0.1 Pa, so it may not fill.", "without the inhibitor": "By r²SCAN+rVV10, on TiN(100) the precursor binds by 6.6 eV and stays, and is assumed to be taken up at every collision, which is an upper limit, as any barrier on its way in is left out. On SiO₂ the precursor is taken up by reacting (O–H* + MoCl₅ → O–MoCl₄* + HCl), at about 10^2 s⁻¹. On SiO₂ that reaction may have an easier way than the one that is given, so the rate may be too low. Its calculated uptake is at least tenfold faster on TiN(100) by r²SCAN+rVV10 and rev-vdW-DF2, but within tenfold on the two by optB88-vdW. It's over 1 s⁻¹ on both by all 3 methods."}}}